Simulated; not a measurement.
{"formula": "BaCoIn4", "space_group": "Pmma", "property": "magnetic ground state among collinear orders", "method": {"name": "r²SCAN", "program": "dft", "known_error": "On metals of V to Ni other than oxides and halides in our tests, it told rightly whether a magnet has a net moment or is an antiferromagnet in 82 of 96, made strong magnets' net moments 14% too large on average, and gave moments to 13 of 22 that have no magnetic order. Its competing phases and elements may have used any of our builds. Put on one zero, their energies agreed within 0.13 meV per atom in nine of ten, but about one magnetic run in fifty ended in another state."}, "notes": ["The moments are spins alone, and a site's is that within a sphere whose radius is about 0.4 of its atom's shortest bond.", "r²SCAN puts the magnetic metals Cr, Fe and Co too low in energy beside many of their compounds, so one that has been made can seem unstable, most of all where that element is among its competing phases.", "Plain r²SCAN's moments in the antiferromagnetic metals that we tested were about right where the measured ones are large, but 1 to 2 μB too high where those are about 2 μB or less. Plain r²SCAN also gives moments, small or large, to many metals that have no magnetic order."], "caution": "Some of these results are doubtful; see the notes after them.", "values": {"magnetic_order": "antiferromagnetic", "kind_of_order_is_decided_in_this_method": true, "net_moment_μB_per_formula_unit": 0.0, "site_moments_μB": {"Co": [1.08, -1.08]}, "list_of_orders": [{"order": "the ground state's order (spins opposed in all of the Co–Co pairs at 4.32 Å, none at 5.07 Å and none at 6.90 Å)", "energy_meV_per_magnetic_atom": -26}, {"order": "spins opposed in all of the Co–Co pairs at 4.32 Å, none at 5.07 Å and all at 6.90 Å", "energy_meV_per_magnetic_atom": -21}, {"order": "spins opposed in none of the Co–Co pairs at 4.32 Å, none at 5.07 Å and all at 6.90 Å", "energy_meV_per_magnetic_atom": -18.8}, {"order": "spins opposed in none of the Co–Co pairs at 4.32 Å, all at 5.07 Å and all at 6.90 Å (0.9 μB on Co)", "energy_meV_per_magnetic_atom": -11.1}, {"order": "no moments", "energy_meV_per_magnetic_atom": 0}]}, "structure": {"cell": {"a": 8.6, "b": 4.341, "c": 8.121}, "sites": [["Ba", "2e", 0.25, 0, 0.4014], ["Co", "2e", 0.25, 0, 0.8327], ["In", "2a", 0, 0, 0], ["In", "2f", 0.25, 0.5, 0.0582], ["In", "4j", 0.0729, 0.5, 0.7165]], "relaxed_in": "r²SCAN", "starting_structure": "a calculated one from the Open Quantum Materials Database"}, "ground_state": {"method": "r²SCAN", "program": "dft", "energy_above_hull_meV_per_atom": 163}, "notes_on_the_results": {"notes": ["By their coarse meshes of k-points, the list's energies can be several meV off.", "Spins are opposed in all of the Co–Co pairs at 4.34 Å and in none at 5.09 Å. The spins form alternating (010) layers, 4.3 Å apart. Only some starts reach its moments, and DFT often gives such a metal moments that the real one lacks, so this one's may not be real.", "This is the lowest state found from 13 collinear starts. The list's distances and energies, per Co, are from rougher runs with fewer k-points, on the structure relaxed from parallel spins. With the two compared states relaxed and with the full k-points, this state lies 30 meV per Co below the state without moments. The list leaves out further states, from −6.0 up."]}}